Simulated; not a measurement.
{"formula": "RbCl", "space_group": "Fm-3m", "property": "relaxed structure and ground state", "method": {"name": "PBEsol", "program": "dft", "in_general": "The crystal is relaxed with density functional theory in a plane-wave PAW code, using PBEsol, a GGA functional, with spin. DFT starts from a learned potential's guess (PET-MAD or PET-OMat) where that lies near the starting structure, and from the starting structure too where the guess goes far. A few collinear magnetic orders are tried wherever a moment survives, and the relaxation keeps the starting symmetry unless such an order lowers it. All this is at 0 K, for perfectly ordered crystals, without zero-point energy, spin–orbit coupling, a Hubbard U or long-range dispersion forces."}, "structure": {"cell": {"a": 6.543}, "sites": [["Rb", "4a", 0, 0, 0], ["Cl", "4b", 0.5, 0.5, 0.5]], "relaxed_in": "PBEsol", "starting_structure": "a measured one from the Crystallography Open Database", "before_relaxation": {"space_group": "Fm-3m", "cell": {"a": 6.579}, "sites": [["Rb", "4a", 0, 0, 0], ["Cl", "4b", 0.5, 0.5, 0.5]]}}, "values": {"volume_Å3_per_atom": 35.02, "density_g_per_cm3": 2.87, "formation_energy_eV_per_atom": -1.989, "band_gap_eV": 4.9, "least_direct_gap_eV": 4.9, "magnetic_order": "none"}, "measured": ["Measured at an unlisted temperature: a = 6.579 Å (source paper unknown; COD 9009736). That cell is probably in the old kX units, and so may be 0.2% too short. The relaxed volume is 1.6% smaller."], "notes_on_the_results": {"notes": ["Relaxed RbCl: space group Fm-3m, 2 atoms in the primitive cell, 35.02 Å³ per atom, 2.87 g/cm³", "Neighbours: Rb has 6 Cl at 3.27 Å [RbCl₆ octahedron]. Cl has 6 Rb at 3.27 Å.", "Formation energy: −1.989 eV per atom, from bcc Rb (space group Im-3m) and Cl₂ molecules.", "Magnetism: no moments survive from a start with parallel spins.", "Band gap (PBEsol): 4.90 eV, direct, at Γ."]}, "run_times": {"this_calculation": ["PBEsol single point (2 atoms, 5×5×5 k-mesh, spin-polarised): 7 s on 4 vCPUs (Intel Xeon).", "PBEsol relaxation, 2 runs (2 atoms): 2 s (5×5×5 k-mesh, 5 steps) and 2 s (8×8×8 k-mesh, 2 steps) on 4 vCPUs (Intel Xeon).", "PBEsol single point with band energies, 2 runs (2 atoms, 5×5×5 k-mesh): 1 s (bands at 2 k-points) and 2 s (bands at 47 k-points) on 4 vCPUs (Intel Xeon).", "Together these used 56 vCPU-seconds."]}}